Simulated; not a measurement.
{"formula": "YGaO3", "space_group": "P6_3cm", "property": "orbital make-up of the electronic states", "method": {"name": "r²SCAN, with Löwdin's projections of the states", "program": "our DFT code", "known_error": "In our tests on 61 crystals, our DFT code and VASP agreed within 0.05 eV on a centre and 1 point on a share nine times in ten, but another choice of orbitals often changes a share by 10 to 60% of itself, and typically moves a centre by 0.1 eV, or by 0.3 for an early metal's d and 0.7 for a metal's p."}, "notes": ["Our DFT code projects the states on free atoms' orbitals, made orthogonal by Löwdin's method, and our own script averages over energy, so counts and shares are approximate.", "A shell's centre is the mean energy of the middle 80% of its filled states, over all its element's atoms, and its marks are the means around their 10% and 90% points. Its count includes its share of the bonds, so a formally empty shell has one too.", "What a shell has below the lowest energy that is counted, as in the 2s bands of N, O and F, is left out, so its count can be short.", "Energies are from the valence-band top, and states are counted down to −12 eV, or −17 for Ga 4s. A shell may have gaps between its marks, so its centre is a mean and needn't be a level. Weight in a distant band can pull a mark far out, and the centre too.", "The shares of the highest filled and the lowest empty state are means over any states that are degenerate with them. Those within 0.3 eV can differ, since a flatter band nearby can outweigh that state.", "The d shell of Y is wide enough to take in part of the neighbours' states, so its weight in the filled states can be too high.", "The remaining notes are on the crystal's structure and ground state.", "A real form can lie above another if it is made at high pressure or temperature. DFT can also misrank two forms, as r²SCAN puts rutile above anatase, and hcp Co above bcc.", "The gap in r²SCAN is typically 20 to 30% too narrow, by our tests."], "caution": "Some of these results are doubtful; see the notes after them.", "structure": {"cell": {"a": 6.052, "c": 11.623}, "sites": [["Y", "2a", 0, 0, 0], ["Y", "4b", "1/3", "2/3", 0.0408], ["Ga", "6c", 0.3343, 0, 0.2743], ["O", "2a", 0, 0, 0.2957], ["O", "4b", "1/3", "2/3", 0.2566], ["O", "6c", 0.3071, 0, 0.1124], ["O", "6c", 0.3591, 0, 0.4353]], "relaxed_in": "r²SCAN", "starting_structure": "a calculated one from the Materials Project"}, "values": {"filled_shells": {"Y 4d": {"electrons_per_atom": 1.2, "centre_eV": -2.15, "lower_mark_eV": -4.1, "upper_mark_eV": -0.6}, "Ga 4s": {"electrons_per_atom": 0.6, "centre_eV": -5.13, "lower_mark_eV": -8.7, "upper_mark_eV": -3.3}, "Ga 4p": {"electrons_per_atom": 0.7, "centre_eV": -2.98, "lower_mark_eV": -4.4, "upper_mark_eV": -1.4}, "O 2p": {"electrons_per_atom": 4.9, "centre_eV": -1.69, "lower_mark_eV": -4.1, "upper_mark_eV": -0.3}}, "shares_within_0.3_eV_of_the_valence_band_top_percent": {"O 2p": 95, "Y 4d": 2, "the rest": 3}, "shares_within_0.3_eV_of_the_conduction_band_bottom_percent": {"Ga 4s": 42, "O 2p": 14, "Ga 4p": 2, "Y 4d": 1, "the rest": 41}, "shares_of_the_highest_filled_state_percent": {"O 2p": 94, "Y 4d": 5, "the rest": 1}, "shares_of_the_lowest_empty_state_percent": {"Ga 4s": 43, "O 2p": 12, "Y 4d": 1, "the rest": 44}}, "ground_state": {"method": "r²SCAN", "program": "our DFT code", "energy_above_hull_meV_per_atom": 38, "magnetic_order": "none"}, "notes_on_the_results": {"notes": ["The rest of the states lies in shells that aren't named, such as most elements' outer s, or in no orbital, as between the atoms. At the conduction-band bottom it is so large that the named shells are a poor description. Most metals' empty p shells aren't projected on, so their neighbours' counts and shares take in part of that weight.", "The remaining notes are on the crystal's structure and ground state.", "Another structure of this formula, one built by analogy in space group Pnma, lies 7 meV per atom below the crystal."]}, "run_times": {"this_property": ["Our DFT code, r²SCAN single point with density of states (30 atoms, 75 k-points, 605-point k-mesh for the density of states): 67 s on 16 vCPUs (Intel Xeon)."]}}